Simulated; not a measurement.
{"formula": "CaCrTeO6", "space_group": "P-31c", "property": "surface energy and band edges", "of": {"face": "(1 0 -1 0)", "termination": "4 O, with CrTe at 0.19 Å beneath it as cut"}, "method": {"name": "r²SCAN on a slab, with HSE06 for the band edges that are marked so", "program": "dft"}, "notes": ["The cut breaks 7.9 Cr–O (1.95 to 1.96 Å) and 7.9 Te–O (1.91 to 1.97 Å) bonds per nm², for the two new faces together.", "The slab is bare and stoichiometric. A learned potential (PET-OMat) chose its cut and starting positions, from which r²SCAN relaxed it, with its middle held.", "The values leave out spin–orbit coupling.", "The remaining notes are on the crystal's structure and ground state.", "r²SCAN can choose the wrong magnetic order, or give one to a crystal that really has none."], "caution": "Some of these results are doubtful; see the notes after them.", "values": {"surface_energy_J_per_m2": null, "ionisation_energy_eV": null, "electron_affinity_eV": null}, "structure": {"cell": {"a": 5.083, "c": 10.082}, "sites": [["Ca", "2b", 0, 0, 0], ["Cr", "2c", "1/3", "2/3", 0.25], ["Te", "2d", "2/3", "1/3", 0.25], ["O", "12i", -0.0021, 0.373, 0.6444]], "relaxed_in": "r²SCAN", "starting_structure": "a calculated one from the Alexandria database", "slab": {"atoms": 180, "thickness_A": 22.1, "surface_cell": {"a": 10.1, "b": 11.23, "gamma": 116.2}}}, "ground_state": {"method": "r²SCAN", "program": "dft", "energy_above_hull_meV_per_atom": 17, "magnetic_order": "antiferromagnetic"}, "notes_on_the_results": {"notes": ["The slab, or the cell that it's set against, may not have kept the crystal's state of spins and orbitals, since the slab has under a quarter of that cell's gap. So its figures are unreliable, and none is given as a value.", "The remaining notes are on the crystal's structure and ground state.", "In its magnetic order, a distortion strains the crystal by up to 1.7% and shifts atoms by up to 0.06 Å, which is averaged out in the structure that is given.", "Without a U, the gap in r²SCAN of a compound with moments on an open d shell can be several times too narrow."], "on_the_method": {"known_error": "None applies, since it gives no value."}}, "run_times": {"this_property": ["The learned potential PET-OMat, first guess at the structure, which DFT may not use (36 atoms): 9 s on 4 vCPUs (Intel Xeon).", "The learned potential PET-OMat, screening and relaxations of candidate slabs, 5 runs: from 11 s (at most 96 atoms) to 13 min (at most 200 atoms, 9 faces) on 16 vCPUs (AMD EPYC), summing to 22 min.", "r²SCAN relaxation in a fixed cell, 10 runs (spin-polarised, cell with vacuum): from 82 s (72 atoms, 15 k-points, 7 steps) to 9.6 min (144 atoms, 12 k-points, 6 steps) on 16 vCPUs (AMD EPYC), summing to 51 min.", "r²SCAN relaxation in a fixed cell (216 atoms, 12 k-points, spin-polarised, cell with vacuum, 8 steps): 13 min on 32 vCPUs (AMD EPYC).", "r²SCAN single point, 16 runs (spin-polarised): from 30 s (36 atoms, 72 k-points) to 12 min (144 atoms, 30 k-points, cell with vacuum) on 16 vCPUs (AMD EPYC), summing to 52 min.", "r²SCAN single point (216 atoms, 30 k-points, spin-polarised, cell with vacuum): 17 min on 32 vCPUs (AMD EPYC).", "r²SCAN single point with band energies (216 atoms, 30 k-points, bands at 14 k-points, spin-polarised, cell with vacuum): 26 min on 32 vCPUs (Intel Xeon).", "r²SCAN single point with band energies, 6 runs (spin-polarised): from 13 s (36 atoms, 16 k-points, bands at 1 k-point) to 10 min (180 atoms, 9 k-points, bands at 14 k-points, cell with vacuum) on 16 vCPUs (AMD EPYC), summing to 36 min.", "HSE06 single point with band energies (36 atoms, 16 k-points, bands at 2 k-points, spin-polarised): 90 s on 16 vCPUs (AMD EPYC).", "HSE06 single point, 4 runs (spin-polarised, cell with vacuum): from 8.4 min (72 atoms, 8 k-points) to 12 min (108 atoms, 4 k-points) on 16 vCPUs (AMD EPYC), summing to 41 min.", "Together these used 84 vCPU-hours.", "These runs were for 5 cuts of its faces together."]}}